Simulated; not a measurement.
{"formula": "Sn3O4", "space_group": "P2_1/c", "property": "point defect", "of": {"defect": "O vacancy", "site": ["O", "4e", 0.2313, 0.6802, 0.5028]}, "method": {"name": "DD-RSH-CAM supercell at one k-point, with the atoms relaxed from where r²SCAN+rVV10 left them after a search in PBEsol, and corrected for its size, with r²SCAN+rVV10's changes of energy in a larger supercell of 112 atoms", "program": "VASP 6.6.1, with our DFT code for the band gap and the permittivities, and pydefect 0.10.1 for the correction", "known_error": "Seven anion vacancies' levels were 0.2 eV from measured ones on average; those tests had no larger supercell and no relaxation in the hybrid."}, "notes": ["An element's sites are numbered in the order in which the structure lists them.", "In our tests on nine oxides of Zn, Cd or main-group metals, DD-RSH-CAM's gap was always wider than the measured one, by 0.7 eV on average. So this gap may be too wide, and levels may lie nearer one edge or both than is given.", "The remaining notes are on the crystal's structure and ground state.", "The gap in r²SCAN+rVV10 is typically 20 to 30% too narrow, by our tests."], "values": {"host_band_gap_eV": 2.91, "stable_charges": [2, 0, -1], "further_charges_may_be_stable": true, "transition_levels": [{"charges": "+2/0", "above_valence_band_eV": 1.05, "below_conduction_band_eV": 1.86}, {"charges": "0/-1", "above_valence_band_eV": 2.45, "below_conduction_band_eV": 0.46}]}, "structure": {"cell": {"a": 8.142, "b": 4.843, "c": 5.751, "beta": 94.85}, "sites": [["Sn", "2a", 0, 0, 0], ["Sn", "4e", 0.3263, 0.0018, 0.7091], ["O", "4e", 0.0965, 0.1975, 0.7245], ["O", "4e", 0.2313, 0.6802, 0.5028]], "relaxed_in": "r²SCAN+rVV10", "starting_structure": "a calculated one from the Materials Cloud three-dimensional crystals database, as copied in the data set Massive Atomic Diversity"}, "ground_state": {"method": "r²SCAN+rVV10", "program": "our DFT code", "energy_above_hull_meV_per_atom": 25, "magnetic_order": "none"}, "notes_on_the_results": {"notes": ["Charges from +2 to −2 were calculated, in a supercell of 56 atoms whose images lie 9.7 Å apart. There, at one mean-value k-point, away from Γ, VASP relaxed 30 defect structures with PBEsol, and then, with r²SCAN+rVV10, the best at each charge that the defect held. A relaxation stops, often at its first step in the second functional, once it is predicted to gain under 4 meV more in the first or 8 meV in the second, and that gain is counted. One that runs out of steps may have up to 50 meV left. The size correction (after Kumagai and Oba) uses a static permittivity of 10.6 to 11.9 by axis. Each of two sites of O had its own search through the charges. The numbers here are for the site O2, on which the defect costs least in r²SCAN+rVV10, to within 0.1 eV, in mid-gap.", "VASP then relaxed the perfect cell and five of the defect's structures in DD-RSH-CAM, on the same lattice but without dispersion forces. The perfect cell's atoms moved by up to 0.05 Å, which gained 0.33 eV, and the defect's structures were given the same moves beforehand. The valence-band top is the perfect cell's highest level, moved by r²SCAN's step from its k-point to the true top. The gap of 2.91 eV is DD-RSH-CAM's by our DFT code on r²SCAN's structure, plus the 0.06 eV by which relaxing widened it at the cell's k-point. These values leave out spin–orbit coupling, which hardly changes the ground state's gap. DD-RSH-CAM's share of exact exchange falls from 100% at short range to 18% at long range, which is the inverse of the crystal's electronic permittivity, and is half way between at 0.4 Å.", "With r²SCAN+rVV10, VASP also relaxed the states that are stable or nearly so in a larger supercell, of 112 atoms whose images lie 12.7 Å apart, and corrected them likewise. That changed their energies by +0.05 eV at +2, +0.06 eV at +1, +0.04 eV at 0, +0.11 eV at −1 and +0.25 eV at −2. DD-RSH-CAM wasn't run in that cell, and its energies at those charges are given the same changes.", "As the Fermi level rises through the gap, the defect's charge goes from +2 to 0, then −1. (+2/0) lies 1.05 eV above the valence-band top and 1.86 eV below the conduction-band bottom. It takes more than one electron at once, but there the charge +1 lies 0.01 eV higher, so near that a negative U isn't shown. (0/−1) lies 2.45 eV above the valence-band top and 0.46 eV below the conduction-band bottom.", "Counting from the valence-band top, the study from r²SCAN+rVV10's energies, in HSE06's gap of 2.5 eV, has (+2/+1) at 0.75 eV; (+1/0) at 0.85 eV; (0/−1) at 2.14 eV. That puts (+2/+1) 1.74 eV, (+1/0) 1.64 eV and (0/−1) 0.35 eV below HSE06's conduction-band bottom.", "At a charge of 0, its 3 nearest Sn (at first 2.04 to 2.09 Å away) move by up to 0.3 Å inwards. At a charge of −1, with one unpaired electron and 44% of the atoms' spin on one Sn, its 3 nearest Sn (at first 2.04 to 2.09 Å away) move by up to 0.2 Å outwards and 0.5 Å inwards. At a charge of +2, its 3 nearest Sn (at first 2.04 to 2.09 Å away) move by 0.3 to 0.7 Å outwards.", "The defect's own relaxation in DD-RSH-CAM gained 0.03 eV at +2, 0.03 eV at +1, 0.02 eV at 0, 0.02 eV at −1 and 0.02 eV at −2.", "The following capture's numbers are only for information, and aren't settled, since one of its two states isn't counted as stable. At a charge of +2 the defect can capture an electron from the conduction-band bottom, which frees 1.85 eV. The atoms then move, by 11.4 amu^½ Å in mass-weighted distance, and give 0.95 eV to phonons, so the emission peaks at 0.90 eV. Of that relaxation, 0.15 eV is the correction for the cell's size, mostly for the ions' polarisation beyond it. The motion and its forces are only those within the cell. By the forces that set off that motion, the phonons' mean energy is 24 meV, and so the Huang–Rhys factor is 39. That makes the band 0.36 eV wide at half its height in the cold, and 0.54 eV at 300 K. The two states' parabolas cross 0.21 eV up, which is the classical barrier to capture without light. Any error in DD-RSH-CAM's gap passes into these energies. This capture is at the level (+2/+1), 1.06 eV above the valence-band top and 1.85 eV below the conduction-band bottom. That isn't among the levels above, since the state at a charge of +1 misses being stable by 0.01 eV where it comes nearest. In that state, with one unpaired electron and 53% of the atoms' spin on two Sn, its 3 nearest Sn (at first 2.04 to 2.09 Å away) move by up to 0.7 Å outwards and 0.5 Å inwards.", "The levels on the other site are only for information, and are from r²SCAN+rVV10's energies in the first supercell, counted from HSE06's valence-band top. On O1 it costs 0.32 eV more in mid-gap, and has (+2/0) at 1.03 eV; (0/−1) at 2.42 eV. Another site is within 0.1 eV of the cheapest somewhere in the gap, and its acceptor level may differ from the reported site's by over 0.25 eV, so the real crystal may have both sites' levels."]}, "run_times": {"this_property": ["Our DFT code, r²SCAN DFPT permittivity and Born charges with their ground state (14 atoms, 72 k-points, further k-points of its own for the field's response): 20 s on 16 vCPUs (AMD EPYC).", "Our DFT code, RPA@r²SCAN dielectric matrix at one q-point with its ground state (14 atoms, 2 k-points, 943 empty bands, 150 eV screening cutoff): 31 s on 16 vCPUs (AMD EPYC).", "Our DFT code, DD-RSH-CAM single point (14 atoms, 48 k-points): 40 s on 16 vCPUs (AMD EPYC).", "Our DFT code, DD-RSH-CAM's screened stand-in single point with band energies (14 atoms, 48 k-points, bands at 7 k-points): 2.0 min on 16 vCPUs (AMD EPYC).", "Our DFT code, r²SCAN single point, 2 runs (14 atoms): 6 s (48 k-points) and 15 s (160 k-points) on 4 vCPUs.", "Our DFT code, r²SCAN single point with band energies, 4 runs (14 atoms): from 7 s (48 k-points, bands at 24 k-points) to 20 s (48 k-points, bands at 97 k-points) on 4 vCPUs, summing to 46 s.", "Our DFT code, HSE06 single point with band energies (14 atoms, 48 k-points, bands at 7 k-points): 1.8 min on 16 vCPUs (AMD EPYC).", "Our DFT code, r²SCAN DFPT Γ-point phonons, permittivity and Born charges with their ground state (14 atoms, 72 k-points, further k-points of its own for the field's response): 45 s on 16 vCPUs (AMD EPYC).", "pydefect, finite-size charge corrections, 42 runs: 1 to 3 s each on 4 vCPUs, summing to 86 s.", "Its runs, timed or not, include those on the perfect crystal, and the semilocal search for the defect's structures."]}}